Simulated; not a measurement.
{"formula": "K2Cu2HgBr6", "space_group": "C2/m", "property": "Bader charges", "method": {"name": "r²SCAN+rVV10, with Bader's analysis of the density", "program": "our DFT code", "known_error": "In our tests on over 100 crystals, our DFT code's and VASP's mean charges of an element differed by 0.01 e in the median, and by about 0.3 e at most, in perchlorates, where our DFT code's match a calculation with all the electrons."}, "notes": ["Sites are numbered by element in the order of the structure's list, and are given only where an element's atoms differ by 0.05 e or more.", "A Bader charge is not an oxidation state: in a salt it's usually smaller, and in an alloy it also counts how the atoms share the space.", "Our own script averages the atoms' charges, and gives any maximum of the density on a bond between two like atoms of a non-metal or metalloid to those atoms.", "The values leave out spin–orbit coupling.", "The remaining notes are on the crystal's structure and ground state.", "r²SCAN binds monovalent Cu in halides too weakly against divalent Cu and the metal, by 0.3 to 0.5 eV for each Cu atom in our tests against measurement. So it makes the real CuCl, CuBr and CuI unstable, and halides with less Cu too stable.", "r²SCAN+rVV10 puts Cu's and Ag's filled d levels too high, so such a compound's gap is typically 1 to 2 eV too narrow, and can close."], "structure": {"cell": {"a": 13.463, "b": 7.535, "c": 7.49, "beta": 120.53}, "sites": [["K", "4i", 0.2387, 0, 0.7101], ["Cu", "4i", 0.45, 0, 0.3006], ["Hg", "2a", 0, 0, 0], ["Br", "4i", 0.2499, 0, 0.1507], ["Br", "8j", 0.0586, 0.2495, 0.3106]], "relaxed_in": "r²SCAN+rVV10", "starting_structure": "a calculated one from the Alexandria database"}, "values": {"mean_charges_e": {"K": 0.87, "Cu": 0.5, "Hg": 0.72, "Br": -0.58}, "charges_of_unlike_sites_e": {"Br1": -0.63, "Br2": -0.55}, "mean_basin_volumes_Å3": {"K": 23.5, "Cu": 16.1, "Hg": 22.1, "Br": 37.6}}, "ground_state": {"method": "r²SCAN+rVV10", "program": "our DFT code", "energy_above_hull_meV_per_atom": 60, "magnetic_order": "none"}, "run_times": {"this_property": ["Our DFT code, r²SCAN+rVV10 single point with Bader charges (11 atoms, 120 k-points): 14 s on 16 vCPUs (Intel Xeon)."]}}